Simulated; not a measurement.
{"film": "amorphous In–Ga–Zn oxide (In:Ga:Zn = 1:4:1)", "defect": "two H in an oxygen vacancy", "method": "Plane-wave PAW DFT in VASP 6.6.1, with the potentials In_d, Ga_d_GW, Zn, O and H, at 450 eV, in a periodic amorphous cell of about 72 metal atoms, made self-consistent at the one k-point (¼, ¼, ¼). Each run begins with a rough one in PBEsol, which in a charged cell gives a BRMIX warning, as it starts from neutral atoms. Every run is a single point at a structure that r²SCAN relaxed in our DFT code, in a cell that a learned potential had quenched. A defect's structure is a minimum from a search about one site. It needn't be the lowest there, nor its charge the stable one. The cell has one defect for about 100 O, and a uniform background cancels any charge. Its O are matched to the perfect film's by the least movement, which also names any vacant site, and a distance from the defect is from the nearest of that site and its H. r²SCAN and LAK are meta-GGAs, and HSE06 is a screened hybrid. A quadrupole coupling, as NMR sees it, is C_Q = eQV_zz/h, where V_zz is the largest principal value in size of the electric field gradient at the nucleus, with the atoms at rest and no spin. η is that tensor's asymmetry, from 0 to 1, and near 1 the sign of C_Q means little. Q is 2.85783 for ²H, −25.58 for ¹⁷O, 772 for ¹¹⁵In, 107 for ⁷¹Ga and 122 for ⁶⁷Zn, in mb (Pyykkö, Mol. Phys. 116, 1328, 2018), the last good to 8%. The cores are frozen, so their polarisation is left out. The atoms described are any H, any hydroxyl's O, the nearest metal to any H on metal and, where electrons are trapped, the nearby metal or pair of metals whose spheres gain most s electrons in r²SCAN. Beside an H, those must also match the metals that hold the electrons in our DFT code. If that leaves no O or no metal, the most changed one is added, which is that within 4 Å whose 1s level the defect moves most, up or down. In, Ga and Zn count as bonded to O within 2.65, 2.35 and 2.5 Å, and to H within 2.45, 2.2 and 2.25, and H to O within 1.3.", "film's_making": "The film is modelled by 8 cubic, periodic and stoichiometric cells of 174 atoms, with no surface and no hydrogen of their own. A learned potential cooled each from a melt, at 10 K/ps from 1,900 to 700 K, at no pressure. r²SCAN relaxed the cells to zero pressure, though a cube keeps a shear stress of about 1 GPa, and aged them: it put a vacancy (neutral, and +2) or a proton at each O, or a hydride beside each metal atom, relaxed, undid that and relaxed again, and kept any form that was over 0.04 eV lower with no O–O or metal–metal bond. A wider search can still find lower ones. A sputtered or ALD film isn't made so, and its structure may differ.", "known_errors": "Against PySCF's r²SCAN with all electrons in 11 small molecules, the gradients at In, Ga and Zn were on average 10 to 12% too small with the usual potentials, and 2 to 4% with semicore ones, which free the next s and p shells. With either they were about 4% too small at O, and 3% too large at H. In four cells of amorphous InGaZnO₄, semicore potentials raised In's by 10%, Ga's by 9% and Zn's by 4%. No value here is corrected for that. In five defects' cells with the usual potentials, a cutoff of 600 eV or four k-points moved an element's in r²SCAN by under 1% on average. No larger cell was tried, and no second code has repeated a film.", "lab_check": "Against seven measured couplings of Zn, Ga and O in crystalline oxides and hydroxides, r²SCAN's median miss was 20%, which misses our bar of 15%, LAK's 20% and HSE06's 18%. r²SCAN's were 20 to 26% too small at three Ga, 43% at the one Zn, and up to 17% too large at three O. With semicore potentials, which we tried afterwards, its median miss was 18%. We found none at In or H, or in a film.", "series": "Quadrupole couplings: pairs of H in oxygen vacancies in amorphous In–Ga–Zn oxide (In:Ga:Zn = 1:4:1)", "cell": {"name": "cell 4, site 108", "atoms_with_no_defect": "In12 Ga48 Zn12 O102", "side_Å": 12.87, "film's_density_g/cm³": 5.53}, "charge": "0", "hydrogen_is": "two H on metals", "metals_about_the_vacant_site_in_the_perfect_film": "Ga2Zn", "atoms_within_4_Å_of_the_defect_or_described_below,_by_their_numbers_in_this_cell,_xyz_in_Å": "the vacant site: 0.11 0.35 -0.10; H 173: 0.00 0.00 0.00; H 174: 1.11 -0.43 -2.41; Ga 21: -0.90 -1.07 -0.68; Ga 27: 2.61 -0.10 -2.69; O 157: 0.03 -2.40 -1.66; Zn 63: -0.36 1.49 -2.34; Ga 34: 0.38 1.22 2.17; O 93: 1.48 2.00 -2.76; O 152: 1.90 0.38 1.65; O 108: -1.23 1.86 1.48; Ga 20: 1.84 -2.69 -1.42; O 97: 0.22 -2.18 1.40; O 163: -1.60 0.07 -2.08; O 72: 3.28 -1.95 -2.38; Ga 39: 1.84 -1.48 1.54; O 113: 3.19 -0.27 -4.42; O 160: 3.51 1.04 -1.55; O 168: -2.49 -1.79 -0.05; O 145: 2.78 -2.03 0.07; O 102: -1.21 3.11 -1.61; O 120: -2.27 -0.62 2.57; Ga 40: -0.84 -3.25 -3.10; Ga 22: 1.23 2.37 -4.55; Ga 49: -2.79 1.01 1.93; Zn 60: 0.52 -1.69 -5.73; O 150: -1.05 -2.26 -4.64; O 161: 0.48 0.25 -6.02; Ga 55: 2.80 2.81 -1.53; O 95: -0.67 2.31 -4.28; O 80: 1.58 3.83 -0.46; O 154: 0.69 3.03 2.55; O 151: -0.10 0.44 3.79; O 109: -3.64 1.13 0.25; O 86: 1.81 -3.00 -5.26; In 5: 3.70 -2.36 -4.61", "about_this_form": ["The perfect film here is a lower form of the cell, to which the search for this defect led.", "The film doesn't go back once this defect is undone, so its changes include a lasting rearrangement."], "nuclei": [{"nucleus": "²H of atom 173", "is": "an H on metal", "neighbours_(and_how_many_O_each_metal_has)": "Ga at 1.55 Å (3 O); nearest O at 2.55 and 2.60 Å", "C_Q_MHz": {"r²SCAN": 0.079, "LAK": 0.082, "HSE06": 0.08}, "η": {"r²SCAN": 0.06, "LAK": 0.06, "HSE06": 0.06}}, {"nucleus": "²H of atom 174", "is": "an H on metal", "neighbours_(and_how_many_O_each_metal_has)": "Ga at 1.56 Å (3 O); nearest O at 2.37 and 2.48 Å", "C_Q_MHz": {"r²SCAN": 0.074, "LAK": 0.077, "HSE06": 0.074}, "η": {"r²SCAN": 0.15, "LAK": 0.15, "HSE06": 0.14}}, {"nucleus": "¹⁷O of atom 95", "is": "the most changed O within 4 Å", "neighbours_(and_how_many_O_each_metal_has)": "Ga at 1.92 Å (4 O), Zn at 2.13 Å (4 O), In at 2.14 Å (6 O), In at 2.16 Å (5 O)", "from_the_defect_Å": 3.77, "in_the_perfect_film": "Ga at 1.88 Å (5 O), In at 2.12 Å (5 O), In at 2.12 Å (6 O)", "moved_from_there_Å": 0.16, "in_the_perfect_film_in_r²SCAN": {"C_Q_MHz": 3.91, "η": 0.41}, "C_Q_MHz": {"r²SCAN": 2.71, "LAK": 2.66, "HSE06": 2.8}, "η": {"r²SCAN": 0.07, "LAK": 0.05, "HSE06": 0.13}}, {"nucleus": "⁷¹Ga of atom 21", "is": "the nearest metal to an H on metal", "neighbours": "O at 1.85, 1.89 and 1.93 Å; H at 1.55 Å; nearest metal Zn at 3.10 Å", "from_the_defect_Å": 1.55, "in_the_perfect_film": "O at 1.84, 1.85, 1.87, 2.00 and 2.29 Å; nearest metal Zn at 2.85 Å", "moved_from_there_Å": 0.13, "in_the_perfect_film_in_r²SCAN": {"C_Q_MHz": 21.4, "η": 0.81}, "C_Q_MHz": {"r²SCAN": -28.6, "LAK": -28.7, "HSE06": -29.2}, "η": {"r²SCAN": 0.45, "LAK": 0.46, "HSE06": 0.45}}, {"nucleus": "⁷¹Ga of atom 27", "is": "the nearest metal to an H on metal", "neighbours": "O at 1.84, 1.85 and 1.99 Å; H at 1.56 Å; nearest metal Ga at 2.99 Å", "from_the_defect_Å": 1.56, "in_the_perfect_film": "O at 1.83, 1.84, 1.86 and 1.88 Å; nearest metal Ga at 3.10 Å", "moved_from_there_Å": 0.33, "in_the_perfect_film_in_r²SCAN": {"C_Q_MHz": 19.9, "η": 0.92}, "C_Q_MHz": {"r²SCAN": 26.6, "LAK": 26.9, "HSE06": 27.4}, "η": {"r²SCAN": 0.77, "LAK": 0.75, "HSE06": 0.75}}], "other_atoms_within_4_Å": {"columns": "the atom (and its neighbours), its distance from the defect in Å, C_Q in MHz in the perfect film in r²SCAN, the same here in r²SCAN, LAK and HSE06, and η here in r²SCAN", "rows": ["O 157 (Ga3) 2.37 6.29 6.59 6.26 6.78 0.17", "Zn 63 (4 O) 2.42 14.4 28.7 29.1 29.2 0.82", "Ga 34 (4 O, was 5 O) 2.45 34.6 -25.0 -25.1 -25.9 0.66", "O 93 (Ga2Zn) 2.48 3.37 4.10 3.96 4.17 0.67", "O 152 (InGa2) 2.51 5.23 4.81 4.44 4.98 0.68", "O 108 (Ga3) 2.56 5.04 4.57 4.26 4.68 0.45", "Ga 20 (4 O) 2.58 17.7 18.1 18.1 18.9 0.51", "O 97 (Ga2, was Ga3) 2.60 5.42 -4.76 -4.42 -5.01 0.86", "O 163 (Ga2Zn) 2.62 4.89 5.54 5.15 5.73 0.36", "O 72 (InGa3, was InGa2) 2.65 4.86 -1.68 -1.66 -1.69 0.71", "Ga 39 (4 O) 2.82 -13.4 -16.2 -16.2 -17.1 0.53", "O 113 (InGa2, was InGa2Zn) 2.90 -3.17 -4.36 -4.12 -4.52 0.84", "O 160 (Ga3) 2.94 5.37 4.82 4.36 5.12 0.48", "O 168 (InGa2) 3.06 4.89 4.97 4.71 5.13 0.34", "O 145 (Ga3) 3.39 6.22 5.79 5.41 6.00 0.29", "O 102 (Ga2Zn) 3.42 5.30 5.07 4.77 5.18 0.85", "O 120 (Ga3) 3.48 5.01 5.31 5.03 5.48 0.29", "Ga 40 (4 O) 3.50 6.9 9.2 9.2 9.6 0.35", "Ga 22 (4 O, was 5 O) 3.53 -26.2 -26.3 -26.5 -27.4 0.66", "Ga 49 (4 O) 3.54 -17.9 20.2 20.3 20.8 0.85", "Zn 60 (4 O) 3.61 15.8 -21.4 -21.7 -22.3 0.88", "O 150 (Ga2Zn) 3.61 5.86 5.57 5.16 5.78 0.62", "O 161 (InGaZn, was InGa2Zn) 3.73 4.08 3.59 3.46 3.74 0.38", "Ga 55 (5 O, was 4 O) 3.76 16.3 -8.4 -8.3 -8.5 0.39", "O 80 (Ga3) 3.79 5.41 5.29 4.92 5.48 0.23", "O 154 (Ga3, was Ga4) 3.81 1.43 5.32 4.93 5.53 0.21", "O 151 (Ga3) 3.82 6.04 5.70 5.33 5.94 0.04", "O 109 (Ga3) 3.82 5.46 5.53 5.20 5.68 0.43", "O 86 (InZn2) 3.90 4.06 4.16 3.88 4.37 0.37", "In 5 (6 O) 3.91 -268 220 218 232 0.77"]}, "run_times": ["r²SCAN ground state, with core levels and field gradients, in VASP, 2 runs (174 to 175 atoms): 627 to 750 s each on 16 vCPUs (AMD EPYC, Intel Xeon).", "LAK ground state, with core levels and field gradients, in VASP (175 atoms): 884 s on 16 vCPUs (Intel Xeon).", "HSE06 ground state, with core levels and field gradients, in VASP (175 atoms): 3,081 s on 16 vCPUs (Intel Xeon)."]}